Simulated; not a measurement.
{"material": "amorphous Al₀.₉B₀.₁O₁.₅ on 4H-SiC", "family": "amorphous insulators on GaN and silicon carbide", "design": {"channel": "4H-SiC", "host": "Al", "guest": "B", "share": 0.1, "nitrogen": 0}, "what": "one cell of amorphous Al₀.₉B₀.₁O₁.₅", "formula": "Al45B5O75", "method": "Quenched from the melt with the learned potential PET-MAD, which also gave the vibrations, and relaxed with its cell in r²SCAN (our DFT code). The gap with vibrations is from one snapshot, so its difference from the gap at rest is noisy. A gap is at Γ. It passes over one filled level for every 20 anions, and up to as many empty ones that are spread over fewer than ten atoms. Our DFT code is version 0.2.0, and VASP is version 6.6.1, in our patched build r10. PET-MAD gives forces in two ways, as the gradient of its energy and by a quicker direct prediction, which needn't agree with it. This cell was quenched with the gradient, and the glasses in the method's own check against measurements with the direct forces. The optical permittivity is from r²SCAN in VASP.", "check_against_measurements": {"summary": "Barriers for holes were compared with 18 photoemission values from three groups, mostly of simple oxides on GaN. A change of insulator within one group's values was 0.63 eV off, against 1.03 eV for predicting no change, but among the metal oxides alone it was hardly better than predicting no change. Barriers for electrons failed the same check (1.6 eV off, no better than no change), and oxynitrides, the interface's own dipole and the other properties are unchecked.", "properties": {"barrier for holes": {"bar": "missed, with an error in a change of 0.63 eV, where 0.5 was allowed and predicting no change gives 1.03", "least_change_taken_as_resolved": "0.65 eV"}}, "failed": {"barrier for electrons": "an error in a change of 1.63 eV, against a bar of 0.50 and 1.60 for predicting no change"}}, "known_limit": "Against 12 measured cases on GaN and SiC, ten of this method's conduction edges were within about 0.8 eV, as often high as low. MgO's was about 3 eV too low, and that of an oxide of Al and Ti 1.5 eV too high. So a change in the barrier for electrons between insulators was no better than predicting none.", "caveats": ["By our own rule, a cell is partly crystallised if its cations' strongest Bragg peak is over half a perfect crystal's. Glassy ones have 0.15 to 0.4 of it, and some lie between.", "The hybrid's gaps of these glasses can miss those of real films by about 2 eV either way. Silica's is 9.9 eV against a measured 8.9 (Afanas'ev and Stesmans, 2000), and MgO's barriers on GaN are 2.3 eV for holes and 0.1 for electrons, against a measured 1.2 and 2.8 (Supardan and colleagues, 2019)."], "quench_ps": 14.1, "partly_crystallised": false, "density_g_cm3": 2.78, "optical_permittivity_zz": 2.56, "gap_ev": {"r2scan": 4.194, "hse06": 5.301, "dielectric_dependent_pbe0": 7.489, "dielectric_dependent_pbe0_with_vibrations": 6.824}, "cations": {"Al": {"anions_around": 4.378, "median_bond_angstrom": 1.8}, "B": {"anions_around": 3.2, "median_bond_angstrom": 1.385}}, "largest_force_left_ev_angstrom": 0.057, "structure_from_learned_potential": {"lattice_angstrom": [[11.424, 0.0, 0.0], [0.0, 11.424, 0.0], [0.0, 0.0, 11.424]], "sites_fractional": [["O", 0.8888, 0.4374, 0.3226], ["O", 0.9502, 0.19, 0.3423], ["O", 0.9678, 0.5234, 0.507], ["O", 0.2305, 0.2148, 0.5975], ["Al", 0.8306, 0.1164, 0.8371], ["Al", 0.1235, 0.9097, 0.0973], ["Al", 0.1163, 0.4955, 0.153], ["Al", 0.7166, 0.5602, 0.9459], ["O", 0.6583, 0.8358, 0.707], ["O", 0.9795, 0.5801, 0.1952], ["Al", 0.507, 0.7157, 0.0046], ["Al", 0.2833, 0.0799, 0.9381], ["B", 0.2056, 0.7417, 0.399], ["O", 0.1083, 0.6318, 0.6855], ["O", 0.5408, 0.325, 0.8322], ["O", 0.8444, 0.5745, 0.0349], ["O", 0.8602, 0.6833, 0.6637], ["Al", 0.5316, 0.6126, 0.7012], ["Al", 0.5763, 0.5422, 0.4804], ["Al", 0.1326, 0.1832, 0.4837], ["O", 0.2438, 0.4247, 0.8407], ["Al", 0.3805, 0.3206, 0.8309], ["Al", 0.98, 0.2546, 0.0532], ["Al", 0.007, 0.5662, 0.3582], ["O", 0.0928, 0.3711, 0.0628], ["Al", 0.2479, 0.5308, 0.3379], ["Al", 0.0084, 0.7466, 0.6829], ["Al", 0.0522, 0.4441, 0.6084], ["O", 0.3231, 0.7211, 0.3906], ["O", 0.9378, 0.9676, 0.3276], ["O", 0.9716, 0.4306, 0.7347], ["O", 0.1772, 0.0191, 0.7525], ["O", 0.7397, 0.1314, 0.2453], ["Al", 0.0571, 0.0898, 0.8493], ["O", 0.1837, 0.1691, 0.3361], ["B", 0.3606, 0.6908, 0.8538], ["O", 0.9432, 0.2452, 0.9015], ["O", 0.4055, 0.0426, 0.6103], ["Al", 0.2295, 0.5457, 0.7331], ["B", 0.6509, 0.9417, 0.763], ["O", 0.3934, 0.2332, 0.2345], ["O", 0.5815, 0.4018, 0.4058], ["O", 0.146, 0.8403, 0.4028], ["Al", 0.3106, 0.3465, 0.5532], ["Al", 0.4874, 0.1327, 0.5225], ["Al", 0.2507, 0.6657, 0.065], ["Al", 0.1979, 0.3333, 0.9562], ["O", 0.6019, 0.6024, 0.0527], ["Al", 0.9376, 0.3213, 0.4131], ["O", 0.9279, 0.0176, 0.9188], ["O", 0.1125, 0.6072, 0.0254], ["O", 0.4091, 0.2531, 0.4682], ["O", 0.2576, 0.5654, 0.1837], ["O", 0.2506, 0.8138, 0.1083], ["O", 0.3475, 0.1686, 0.8205], ["O", 0.4656, 0.4338, 0.2034], ["O", 0.5852, 0.4821, 0.6332], ["O", 0.5363, 0.6201, 0.337], ["Al", 0.8558, 0.6296, 0.5179], ["O", 0.1151, 0.448, 0.3031], ["Al", 0.5524, 0.3391, 0.6754], ["Al", 0.2925, 0.1037, 0.6864], ["Al", 0.8742, 0.3516, 0.8107], ["O", 0.3402, 0.0583, 0.0815], ["O", 0.8254, 0.7681, 0.8945], ["O", 0.82, 0.0818, 0.5175], ["O", 0.7508, 0.4152, 0.8972], ["Al", 0.2952, 0.106, 0.2414], ["O", 0.7947, 0.315, 0.4797], ["O", 0.066, 0.053, 0.5054], ["O", 0.7383, 0.1669, 0.9617], ["O", 0.6516, 0.625, 0.8137], ["O", 0.9574, 0.1021, 0.7262], ["O", 0.1576, 0.1863, 0.93], ["Al", 0.9371, 0.868, 0.9192], ["O", 0.2082, 0.4546, 0.6083], ["O", 0.7085, 0.4832, 0.2293], ["O", 0.8513, 0.3256, 0.113], ["Al", 0.6554, 0.292, 0.9246], ["Al", 0.9713, 0.6633, 0.0603], ["O", 0.3937, 0.982, 0.2796], ["O", 0.5337, 0.864, 0.3783], ["Al", 0.7544, 0.7359, 0.7643], ["O", 0.0043, 0.1293, 0.1278], ["O", 0.9966, 0.8174, 0.0591], ["O", 0.2512, 0.739, 0.841], ["O", 0.349, 0.941, 0.8728], ["B", 0.4945, 0.9718, 0.3545], ["Al", 0.4504, 0.3092, 0.1133], ["Al", 0.8347, 0.0846, 0.3549], ["O", 0.469, 0.7735, 0.8549], ["Al", 0.9511, 0.0234, 0.596], ["Al", 0.1937, 0.882, 0.8326], ["Al", 0.375, 0.9132, 0.1383], ["Al", 0.9947, 0.8554, 0.4217], ["O", 0.3424, 0.445, 0.4185], ["O", 0.4926, 0.8309, 0.0947], ["O", 0.3738, 0.6385, 0.9743], ["Al", 0.0512, 0.0906, 0.2696], ["Al", 0.7552, 0.2066, 0.5869], ["O", 0.5132, 0.6693, 0.5546], ["O", 0.9251, 0.7107, 0.4029], ["Al", 0.4712, 0.7363, 0.417], ["O", 0.5506, 0.9664, 0.8294], ["O", 0.7812, 0.2506, 0.7358], ["O", 0.6011, 0.2141, 0.5991], ["O", 0.048, 0.3131, 0.5154], ["O", 0.1652, 0.9972, 0.2127], ["Al", 0.8492, 0.4733, 0.1681], ["Al", 0.5711, 0.5438, 0.2065], ["O", 0.1515, 0.9699, 0.9579], ["O", 0.731, 0.5606, 0.4673], ["O", 0.0417, 0.8295, 0.8093], ["Al", 0.7355, 0.4268, 0.3809], ["O", 0.1468, 0.6347, 0.3947], ["O", 0.5994, 0.2868, 0.0719], ["Al", 0.4434, 0.3439, 0.3458], ["Al", 0.7373, 0.2086, 0.118], ["B", 0.457, 0.8992, 0.8489], ["O", 0.9692, 0.8651, 0.5803], ["O", 0.5441, 0.068, 0.3992], ["O", 0.3845, 0.6047, 0.7604], ["O", 0.352, 0.3184, 0.9951], ["O", 0.4004, 0.3539, 0.6784], ["O", 0.7384, 0.0187, 0.76]]}, "structure_after_r2scan": {"lattice_angstrom": [[11.569, -0.129, -0.041], [-0.129, 11.253, 0.075], [-0.041, 0.075, 11.328]], "sites_fractional": [["O", 0.8874, 0.4376, 0.3241], ["O", 0.9499, 0.1899, 0.3407], ["O", 0.9672, 0.521, 0.5086], ["O", 0.2292, 0.2141, 0.5942], ["Al", 0.834, 0.1214, 0.8406], ["Al", 0.1242, 0.9076, 0.0974], ["Al", 0.1179, 0.4915, 0.1568], ["Al", 0.7212, 0.5704, 0.9441], ["O", 0.6573, 0.8409, 0.7027], ["O", 0.9848, 0.5776, 0.1965], ["Al", 0.5088, 0.7195, 0.0054], ["Al", 0.2823, 0.0817, 0.9359], ["B", 0.2099, 0.7448, 0.4054], ["O", 0.1103, 0.6352, 0.6815], ["O", 0.5392, 0.3242, 0.8334], ["O", 0.8473, 0.5741, 0.0369], ["O", 0.8582, 0.6801, 0.6649], ["Al", 0.5303, 0.6104, 0.6981], ["Al", 0.5809, 0.544, 0.4778], ["Al", 0.1279, 0.1828, 0.4831], ["O", 0.2445, 0.4274, 0.84], ["Al", 0.3795, 0.3231, 0.8309], ["Al", 0.9763, 0.254, 0.0551], ["Al", 0.0097, 0.567, 0.3602], ["O", 0.0946, 0.3666, 0.0648], ["Al", 0.2493, 0.537, 0.3401], ["Al", 0.0064, 0.7431, 0.6869], ["Al", 0.0532, 0.4428, 0.6104], ["O", 0.3248, 0.7182, 0.3902], ["O", 0.9409, 0.9649, 0.3269], ["O", 0.9762, 0.4351, 0.7396], ["O", 0.1753, 0.0121, 0.7476], ["O", 0.7404, 0.1199, 0.2442], ["Al", 0.0597, 0.0809, 0.8475], ["O", 0.1807, 0.1691, 0.3363], ["B", 0.364, 0.6905, 0.8534], ["O", 0.9368, 0.2493, 0.9045], ["O", 0.4, 0.0389, 0.6075], ["Al", 0.2293, 0.5497, 0.7316], ["B", 0.6506, 0.947, 0.7599], ["O", 0.3898, 0.234, 0.2363], ["O", 0.582, 0.4026, 0.4036], ["O", 0.1565, 0.8453, 0.4224], ["Al", 0.3106, 0.3494, 0.5522], ["Al", 0.4844, 0.1328, 0.5227], ["Al", 0.2525, 0.6633, 0.0606], ["Al", 0.1966, 0.3333, 0.9555], ["O", 0.6072, 0.6097, 0.0512], ["Al", 0.9337, 0.3198, 0.4161], ["O", 0.9277, 0.0144, 0.9184], ["O", 0.1139, 0.604, 0.0234], ["O", 0.4092, 0.2558, 0.4708], ["O", 0.2584, 0.564, 0.1834], ["O", 0.25, 0.8127, 0.1062], ["O", 0.3451, 0.1691, 0.816], ["O", 0.4688, 0.4353, 0.1992], ["O", 0.5874, 0.4819, 0.6311], ["O", 0.5404, 0.6233, 0.3326], ["Al", 0.8591, 0.6298, 0.5166], ["O", 0.1166, 0.4475, 0.3096], ["Al", 0.5504, 0.3377, 0.6755], ["Al", 0.29, 0.1006, 0.6829], ["Al", 0.8724, 0.3582, 0.8121], ["O", 0.336, 0.0599, 0.0816], ["O", 0.8182, 0.7633, 0.8934], ["O", 0.8189, 0.078, 0.5186], ["O", 0.7495, 0.4208, 0.8962], ["Al", 0.2909, 0.105, 0.2439], ["O", 0.7909, 0.3102, 0.4781], ["O", 0.0607, 0.0486, 0.5044], ["O", 0.7357, 0.166, 0.9624], ["O", 0.6475, 0.6265, 0.8098], ["O", 0.9604, 0.1056, 0.7274], ["O", 0.1564, 0.1856, 0.9226], ["Al", 0.9325, 0.8629, 0.9219], ["O", 0.2077, 0.4559, 0.6064], ["O", 0.7099, 0.4821, 0.227], ["O", 0.8503, 0.3217, 0.1164], ["Al", 0.6547, 0.2933, 0.9251], ["Al", 0.9772, 0.6584, 0.061], ["O", 0.3905, 0.9821, 0.2808], ["O", 0.535, 0.8677, 0.3749], ["Al", 0.7507, 0.7378, 0.7578], ["O", 0.0067, 0.1256, 0.1255], ["O", 0.9967, 0.8146, 0.0613], ["O", 0.2529, 0.734, 0.8427], ["O", 0.3494, 0.9429, 0.8716], ["B", 0.4928, 0.9754, 0.353], ["Al", 0.4504, 0.3075, 0.1126], ["Al", 0.8368, 0.0789, 0.3545], ["O", 0.4693, 0.7778, 0.8547], ["Al", 0.9479, 0.0238, 0.5995], ["Al", 0.1931, 0.8765, 0.8333], ["Al", 0.3739, 0.9141, 0.1376], ["Al", 0.0053, 0.8625, 0.4301], ["O", 0.3443, 0.4486, 0.4175], ["O", 0.4903, 0.8343, 0.0959], ["O", 0.3778, 0.6362, 0.9752], ["Al", 0.0497, 0.0886, 0.2689], ["Al", 0.751, 0.2016, 0.5891], ["O", 0.5159, 0.6697, 0.5511], ["O", 0.934, 0.7138, 0.4056], ["Al", 0.473, 0.7361, 0.4127], ["O", 0.5497, 0.9733, 0.8225], ["O", 0.7832, 0.2538, 0.7348], ["O", 0.5987, 0.2106, 0.6028], ["O", 0.0419, 0.3082, 0.521], ["O", 0.1627, 0.993, 0.2166], ["Al", 0.8496, 0.4713, 0.1691], ["Al", 0.5765, 0.5455, 0.2037], ["O", 0.1519, 0.9685, 0.9559], ["O", 0.7338, 0.562, 0.4643], ["O", 0.0396, 0.8216, 0.8172], ["Al", 0.735, 0.4256, 0.3802], ["O", 0.1472, 0.639, 0.3931], ["O", 0.5976, 0.2819, 0.0734], ["Al", 0.4426, 0.3471, 0.3452], ["Al", 0.7335, 0.204, 0.1189], ["B", 0.4563, 0.9045, 0.8458], ["O", 0.9674, 0.8648, 0.5876], ["O", 0.5411, 0.0743, 0.3977], ["O", 0.3853, 0.6073, 0.7577], ["O", 0.3502, 0.3164, 0.9945], ["O", 0.4007, 0.3589, 0.678], ["O", 0.74, 0.0242, 0.7593]]}, "run_times": ["r²SCAN and HSE06 on the channel's crystal in our DFT code (8 atoms): 8 s on 16 vCPUs (Intel Xeon).", "melt and quench of the insulator on the channel with PET-MAD, 10 runs (300 atoms): 664 to 3,143 s each on 16 vCPUs (AMD EPYC, Intel Xeon).", "r²SCAN relaxation of the stack in our DFT code, 10 runs (396 atoms): 184 to 612 s each on 16 vCPUs (Intel Xeon).", "melt, quench and vibrations of the glass with PET-MAD, on its energy's gradient, 6 runs (125 atoms): 2,302 to 2,763 s each on 4 vCPUs (Intel Xeon).", "r²SCAN relaxation of the glass in our DFT code, 6 runs (125 atoms): 139 to 656 s each on 16 vCPUs (AMD EPYC).", "levels of the glass in our DFT code, once with HSE06 and twice with dielectric-dependent PBE0, 6 runs (125 atoms): 129 to 188 s each on 16 vCPUs (AMD EPYC)."]}